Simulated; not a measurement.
{"formula": "CsLi2TlBr6", "space_group": "P1", "property": "orbital make-up of the electronic states", "method": {"name": "r²SCAN+rVV10, with Löwdin's projections of the states", "program": "our DFT code", "known_error": "In our tests on 61 crystals, our DFT code and VASP agreed within 0.05 eV on a centre and 1 point on a share nine times in ten, but another choice of orbitals often changes a share by 10 to 60% of itself, and typically moves a centre by 0.1 eV, or by 0.3 for an early metal's d and 0.7 for a metal's p."}, "notes": ["Our DFT code projects the states on free atoms' orbitals, made orthogonal by Löwdin's method, and our own script averages over energy, so counts and shares are approximate.", "A shell's centre is the mean energy of the middle 80% of its filled states, over all its element's atoms, and its marks are the means around their 10% and 90% points. Its count includes its share of the bonds, so a formally empty shell has one too.", "Energies are from the valence-band top, and states are counted down to −17 eV. A shell may have gaps between its marks, so its centre is a mean and needn't be a level. Weight in a distant band can pull a mark far out, and the centre too.", "The shares of the highest filled and the lowest empty state are means over any states that are degenerate with them. Those within 0.3 eV can differ, since a flatter band nearby can outweigh that state.", "The rest of the states lies in shells that aren't named, such as most elements' outer s, or in no orbital, as between the atoms. Most metals' empty p shells aren't projected on, so their neighbours' counts and shares take in part of that weight.", "The empty d shell of Cs isn't projected on, so the other atoms' shares take in part of that weight.", "These states are calculated without spin–orbit coupling, which would split Br 4p, Cs 5p and Tl 6p.", "The remaining notes are on the crystal's structure and ground state.", "The gap of a halide in r²SCAN+rVV10 is typically 25 to 35% too narrow, by our tests."], "caution": "The crystal's structure or ground state is in some doubt; see the notes after the results.", "values": {"filled_shells": {"Cs 5p": {"electrons_per_atom": 6.0, "centre_eV": -6.5, "lower_mark_eV": -6.5, "upper_mark_eV": -6.4}, "Tl 6s": {"electrons_per_atom": 1.1, "centre_eV": -5.32, "lower_mark_eV": -9.8, "upper_mark_eV": -5.1}, "Tl 6p": {"electrons_per_atom": 1.4, "centre_eV": null, "lower_mark_eV": null, "upper_mark_eV": -1.6}, "Br 4p": {"electrons_per_atom": 5.5, "centre_eV": -1.12, "lower_mark_eV": -2.6, "upper_mark_eV": -0.2}}, "shares_within_0.3_eV_of_the_valence_band_top_percent": {"Br 4p": 98, "the rest": 2}, "shares_within_0.3_eV_of_the_conduction_band_bottom_percent": {"Br 4p": 54, "Tl 6s": 39, "the rest": 7}, "shares_of_the_highest_filled_state_percent": {"Br 4p": 99, "the rest": 1}, "shares_of_the_lowest_empty_state_percent": {"Br 4p": 49, "Tl 6s": 36, "the rest": 15}}, "structure": {"cell": {"a": 6.898, "b": 6.867, "c": 7.34, "alpha": 98.6, "beta": 98.83, "gamma": 109.79}, "sites": [["Cs", "1a", 0, 0, 0], ["Li", "1a", 0.6047, 0.1163, 0.5171], ["Li", "1a", 0.5665, 0.5639, 0.3292], ["Tl", "1a", 0.1158, 0.6094, 0.5189], ["Br", "1a", 0.3323, 0.3353, 0.4954], ["Br", "1a", 0.324, 0.7664, 0.2451], ["Br", "1a", 0.4361, 0.9254, 0.7795], ["Br", "1a", 0.7623, 0.3189, 0.2402], ["Br", "1a", 0.9108, 0.4339, 0.7741], ["Br", "1a", 0.8826, 0.8761, 0.4855]], "relaxed_in": "r²SCAN+rVV10", "starting_structure": "a calculated one from the Alexandria database"}, "ground_state": {"method": "r²SCAN+rVV10", "program": "our DFT code", "energy_above_hull_meV_per_atom": 47, "magnetic_order": "none"}, "notes_on_the_results": {"notes": ["Part of Tl 6p lies far down, among the s bands, which pull its lower mark down to −13.5 eV, and can pull its centre too, which comes out at −5.71 eV, so neither is given as a value.", "The highest energy at which Cs 5p holds most of the states is −6.43 eV, and the next band begins 1.05 eV above that.", "The remaining notes are on the crystal's structure and ground state.", "The crystal's relaxation moved far from the starting structure."]}, "run_times": {"this_property": ["Our DFT code, r²SCAN+rVV10 single point with density of states (10 atoms, 4×4×4 k-mesh, 648-point k-mesh for the density of states): 62 s on 16 vCPUs (Intel Xeon)."]}}